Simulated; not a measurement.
{"film": "amorphous In–Ga–Zn oxide (In:Ga:Zn = 1:1:2)", "defect": "one added H", "method": "Plane-wave PAW DFT in VASP 6.6.1, with the potentials In_d, Ga_d_GW, Zn, O and H, at 450 eV, in a periodic amorphous cell of about 72 metal atoms, made self-consistent at the one k-point (¼, ¼, ¼). Each run begins with a rough one in PBEsol, which in a charged cell gives a BRMIX warning, as it starts from neutral atoms. Every run is a single point at a structure that r²SCAN relaxed in our DFT code, in a cell that a learned potential had quenched. A defect's structure is a minimum from a search about one site. It needn't be the lowest there, nor its charge the stable one. The cell has one defect for about 100 O, and a uniform background cancels any charge. Its O are matched to the perfect film's by the least movement, which also names any vacant site, and a distance from the defect is from the nearest of that site and its H. r²SCAN and LAK are meta-GGAs, and HSE06 is a screened hybrid. A shift is a core electron's binding energy, as XPS sees it, less its element's mean in the perfect cell. An initial-state shift has no hole, and is that of the depth of r²SCAN's 1s level, for the metals too. A shift with the hole comes from the cost in total energy of taking an electron from one atom's O 1s, In 3d, Ga 2p or Zn 2p shell and out of the cell, while the valence electrons relax, without spin, and the atoms and the other core electrons are held. That cost less the 1s level's depth is set against its mean over eight O, or two atoms of that metal, drawn at random from the perfect cell, and the difference is added to the initial-state shift. A defect's cell is aligned with the perfect one on the levels of the half of the atoms that lie furthest from the defect. The atoms described are any hydroxyl's O, the nearest metal to any H on metal and, where electrons are trapped, the nearby metal or pair of metals whose spheres gain most s electrons in r²SCAN. Beside an H, those must also match the metals that hold the electrons in our DFT code. If that leaves no O or no metal, the most changed one is added, which is that within 4 Å whose 1s level the defect moves most, up or down. In, Ga and Zn count as bonded to O within 2.65, 2.35 and 2.5 Å, and to H within 2.45, 2.2 and 2.25, and H to O within 1.3.", "film's_making": "The film is modelled by 8 cubic, periodic and stoichiometric cells of 162 atoms, with no surface and no hydrogen of their own. A learned potential cooled each from a melt, at 30 K/ps from 1,900 to 700 K, at no pressure. Most compositions were cooled more slowly, but those like this one then tend to crystallise. r²SCAN relaxed the cells to zero pressure, though a cube keeps a shear stress of about 1 GPa, and aged them: it put a vacancy (neutral, and +2) or a proton at each O, or a hydride beside each metal atom, relaxed, undid that and relaxed again, and kept any form that was over 0.04 eV lower with no O–O or metal–metal bond. A wider search can still find lower ones. A sputtered or ALD film isn't made so, and its structure may differ.", "known_errors": "An initial-state shift can have the wrong sign beside a defect: in our first 450 or so defects, r²SCAN's hole added 0.4 to 1.0 eV at a hydroxyl, and took 0.3 to 1.0 eV from a metal with trapped electrons, 0.2 ± 0.1 from a hydride's metal and 0.1 ± 0.2 from an O beside a vacancy. Beside a charged defect that was alone, with no free carriers, the shifts would be roughly 0.2 eV higher for each positive charge and lower for each negative one, which can be 100% of them, and that isn't added. The few drawn atoms leave the zero of the shifts with a hole unsure by about 0.04 eV, or 8% of a shift of 0.5 eV. In five defects' cells, a cutoff of 600 eV or four k-points moved r²SCAN's shifts by at most 0.01 eV, or 2% of their mean size. Between gases, such shifts were within about 5% of those of PySCF with all electrons, though each metal had only two or three gases. No larger cell was tried, and no second code has repeated a film.", "lab_check": "Against hydroxyls' measured O 1s shifts in eight crystalline hydroxides and oxyhydroxides, r²SCAN's were 14% (0.16 eV) off on average, mostly too small, which passes our bar of 25%. LAK's and HSE06's were 12% off. In amorphous InGaZnO₄, ZnGa₂O₄ and ZnAl₂O₄, seven separations of O 1s from a metal's line, less the same in that metal's own oxide, were 92% (0.23 eV) off in r²SCAN, which misses that bar, though the sources themselves scatter by 0.1 to 0.3 eV. The shifts of metal–metal bonds in GaSe and InSe had the right sign and were 33% too small, but are too few for a test. No shift at a vacancy or a hydride was checked.", "series": "XPS shifts: added H atoms in amorphous In–Ga–Zn oxide (In:Ga:Zn = 1:1:2)", "cell": {"name": "cell 1, site 132, from a later search", "atoms_with_no_defect": "In18 Ga18 Zn36 O90", "side_Å": 12.81, "film's_density_g/cm³": 5.67}, "charge": "+1", "hydrogen_is": "a hydroxyl", "atoms_within_4_Å_of_the_defect_or_described_below,_by_their_numbers_in_this_cell,_xyz_in_Å": "H 162: 0.00 0.00 0.00; O 74: -0.13 -0.79 -0.64; O 78: 0.07 1.24 0.88; Zn 68: 0.16 2.28 -0.73; Zn 64: 1.04 -2.16 0.23; Zn 51: 0.64 -0.34 -2.39; In 10: -2.16 -1.55 0.08; Zn 70: -1.67 1.37 1.77; O 123: 1.72 1.34 -1.76; O 132: 2.74 -0.89 0.24; O 95: 0.90 -1.75 2.19; O 86: -2.04 -0.56 2.11; Ga 18: 2.93 0.77 -0.43; In 3: 1.54 1.60 2.31; O 150: -3.05 -0.10 -1.11; O 102: -0.77 -3.15 0.40; O 97: -1.38 2.27 -2.05; Zn 69: -0.39 -0.77 3.31; O 94: -1.09 -0.23 -3.50; O 113: 2.99 2.03 0.87; O 120: -2.71 2.53 0.69", "about_this_form": ["The film doesn't go back once this defect is undone, so its changes include a lasting rearrangement."], "atoms": [{"line": "O 1s of atom 74", "is": "a hydroxyl's O", "neighbours_(and_how_many_O_each_metal_has)": "Zn at 1.96 Å (4 O), Zn at 2.00 Å (5 O), In at 2.29 Å (6 O); H at 1.020 Å", "from_the_defect_Å": 1.02, "in_the_perfect_film": "Zn at 1.85 Å (3 O), Zn at 2.01 Å (4 O), Zn at 2.02 Å (4 O), In at 2.24 Å (6 O)", "moved_from_there_Å": 0.34, "initial-state_shift_in_r²SCAN_eV": 0.31, "of_which_the_change_from_the_perfect_film_eV": 0.22, "shift_with_the_hole_eV": {"r²SCAN": 0.78, "LAK": 0.88, "HSE06": 0.77}}, {"line": "Zn 2p of atom 51", "is": "the most changed metal within 4 Å", "neighbours": "O at 1.92, 1.96, 2.06 and 2.09 Å; nearest metal Zn at 2.95 Å", "from_the_defect_Å": 2.49, "in_the_perfect_film": "O at 1.84, 1.85 and 2.03 Å; nearest metal Zn at 2.96 Å", "moved_from_there_Å": 0.7, "initial-state_shift_in_r²SCAN_eV": 0.12, "of_which_the_change_from_the_perfect_film_eV": -0.69, "shift_with_the_hole_eV": {"r²SCAN": 0.09, "LAK": 0.12, "HSE06": 0.09}}], "other_atoms_within_4_Å": {"columns": "the atom (and its neighbours), its distance from the defect in Å, its initial-state shift in r²SCAN, and the change in that from the perfect film, in eV", "rows": ["O 78 (InZn2, was InZn3) 1.52 -0.20 -0.20", "Zn 68 (4 O) 2.40 -0.04 0.08", "Zn 64 (5 O, was 4 O) 2.41 -0.25 -0.15", "In 10 (6 O) 2.66 0.25 -0.03", "Zn 70 (4 O) 2.80 -0.30 0.10", "O 123 (InGaZn2, was InGaZn) 2.80 0.45 0.63", "O 132 (InGa2Zn, was Ga2Zn) 2.90 0.16 0.22", "O 95 (InZn3, was In2Zn2) 2.94 -0.34 -0.15", "O 86 (InGaZn2) 2.99 0.64 -0.04", "Ga 18 (4 O) 3.06 0.01 0.30", "In 3 (5 O, was 6 O) 3.21 -0.32 -0.04", "O 150 (In3) 3.25 -0.52 0.02", "O 102 (InGaZn2) 3.27 0.03 -0.59", "O 97 (InZn3) 3.36 -0.05 -0.35", "Zn 69 (4 O) 3.42 0.27 -0.06", "O 94 (In2Zn2) 3.67 -0.22 -0.11", "O 113 (InGaZn) 3.72 -0.23 0.11", "O 120 (InZn2, was In2Zn) 3.78 -0.85 -0.01"]}, "initial-state_shifts_in_r²SCAN_of_the_cell's_89_O_other_than_a_hydroxyl's": {"mean_change_from_the_perfect_film_of_the_11_within_4_Å_eV": -0.04, "greatest_eV": {"here": 0.85, "at_the_same_sites_in_the_perfect_film": 0.79}, "number_over_+0.8_eV": {"here": 1, "at_the_same_sites_in_the_perfect_film": 0}}, "rough_addition_to_the_shifts_beside_the_defect_if_it_were_alone,_with_no_background_or_free_carriers,_as_a_point_charge_in_the_film's_calculated_static_permittivity_eV": 0.23, "mean_seconds_for_one_hole_on_16_vCPUs,_with_the_last_two_starting_from_r²SCAN's_orbitals": {"the start in PBEsol": 254, "r²SCAN": 424, "LAK": 456, "HSE06": 2556}, "run_times": ["r²SCAN ground state, with core levels and field gradients, in VASP, 2 runs (162 to 163 atoms): 581 to 640 s each on 16 vCPUs (AMD EPYC, Intel Xeon).", "single points with a core hole in r²SCAN, then LAK, then HSE06, in VASP, 2 runs (163 atoms): 3,217 to 4,168 s each on 16 vCPUs (AMD EPYC).", "LAK ground state, with core levels and field gradients, in VASP (163 atoms): 1,320 s on 16 vCPUs (Intel Xeon).", "HSE06 ground state, with core levels and field gradients, in VASP (163 atoms): 2,886 s on 16 vCPUs (AMD EPYC)."]}